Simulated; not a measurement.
{"step": "SiBr3I* → SiBr3* + I*", "face": "Mo₃Si(110)", "about": "Part of a network of reactions for the thermal atomic layer deposition of Mo3Si on itself. The slab was cut from the crystal at rev-vdW-DF2's lattice (a = 4.891 Å), and is 6.7 Å thick, with its lowest 44% of atoms held and Si outermost. In rev-vdW-DF2 it had the lowest surface energy of 15 endings of 5 low-index faces that aren't polar, each in its smallest cell, at chemical potentials midway between those of the film's equilibria with its two neighbouring solids. In rev-vdW-DF2's tests of this slab with Cl, CO and an adatom, a finer k-mesh than the energies' moved an energy of adsorption by up to 0.008 eV (0.5%), a wider cell (where the site was the same) by 0.005 eV (0.3%), and more held layers by 0.05 eV (3.1%), where the percentages are of those energies' mean size.", "method": "Plane-wave PAW DFT in our DFT code. rev-vdW-DF2 made the structures and vibrations, from starts that learned potentials proposed, and r²SCAN+rVV10, optB88-vdW and RPBE are single points on those structures. optB88-vdW is close kin to rev-vdW-DF2, so their agreement shows little, and RPBE has no dispersion, so it binds large fragments too weakly. A star marks what is adsorbed. Each fragment is alone in its cell on a clean face, where a film that grows is crowded and rough. Energies are electronic, with no zero-point energy unless they say so. The slab is Mo48Si24, with its lowest 32 atoms held, in a cell of 1.35 nm² by 25 Å, with a dipole correction. Its k-mesh is 2×2 shifted for structures and 3×3 shifted for energies, which are extrapolated from a Gaussian smearing of 0.2 eV. Each energy had a search for lower electronic states. rev-vdW-DF2's also tested for a magnet, and the other methods have spin only where it found one. Wavenumbers are with the slab held still, so by the reduced mass the stretch of a bond to one of its atoms is too low, by up to about half where that atom is much the lighter. Reactants and products are each at their lowest found, and apart, from runs that aren't among those timed here. For a metal complex that any cycle doses, a whole silane, H2, O2, O3 and N2O, that is only among the forms in which it lands from the gas. Free molecules and solids were relaxed in rev-vdW-DF2 too, in cells and meshes of their own, and each method has one cutoff for them and the slab. Atoms count as bonded within 1.22 times the sum of their covalent radii plus 0.1 Å, and hollows of different stacking aren't told apart.", "search": "The learned potential PET-MAD began 18 scans and 40 guesses with the bonds half made, and refined the lowest, which it also tried at 24 other places. Another learned potential climbed from 32 copies of the lowest tops. DFT tried 3 of the lowest paths, and a lower one may exist. Moves between sites and conformers are taken to be faster than the step. One calculator jumped between all these structures, which is the likely cause of any warning on its trajectory's energy.", "known_errors": ["Against 15 barriers of small molecules on Ru, Rh, Ir and NiAl, derived from measurements (three are those of functionals that match molecular beams, one of them RPBE), the mean absolute error was 0.41 eV (46% of the mean size) in rev-vdW-DF2, 0.50 (55%) in r²SCAN+rVV10, 0.35 (39%) in optB88-vdW and 0.16 (18%) in RPBE. On average rev-vdW-DF2 put the 7 from the gas 0.56 eV (77%) too low, the 5 splittings on the surface 0.29 eV (31%) too low and the 3 recombinations 0.28 eV (22%) too high. In rev-vdW-DF2, 29 differences between them of over 0.2 eV (0.87 on average) were 58% off, and 86% had the right sign. So rev-vdW-DF2 missed our pass mark (0.2 eV and 25%, with differences under 50% off and 85% right in sign). RPBE met it. Trends between faces are barely tested. No measured case had a halogen, a precursor or a large ligand, or was on Mo or a silicide.", "A random 162 steps were searched again on PET-MAD alone, about three times as hard and from another seed. In rev-vdW-DF2 its top was over 0.1 eV lower (about 14% of a typical barrier) in 24, and that much higher in 11. Only 10 of the lower ones were converged saddles that lead to the products, and those were at most 0.5 eV lower.", "As a test of the program alone, VASP made r²SCAN+rVV10 single points on the same structures for 1099 steps of smaller fragments without spin. Its barriers differed from our DFT code's by a mean 0.004 eV (0.6% of their mean size), and by at most 0.03."], "outcome": "The top is a saddle that was converged on DFT's forces, with a negative curvature along its mode. DFT relaxations from its two sides gave the structures before and after it. Those could stop at 0.05 eV/Å, so either may be a shelf and no true minimum. It's the highest point of a path of several stages, not all of which DFT followed. The reactants are still whole on both sides of this saddle, so it only changes how they're bound. A further search went on from there towards the products, and its top lies 1.00 eV lower in rev-vdW-DF2.", "top_above_the_reactants_eV": {"rev-vdW-DF2": 0.02, "r²SCAN+rVV10": 0.09, "optB88-vdW": 0.02, "RPBE": 0.08, "range": "0.07 eV, of values near zero (0.07 eV without RPBE)"}, "top_above_the_free_molecule_eV": {"rev-vdW-DF2": -0.88, "r²SCAN+rVV10": -0.79, "optB88-vdW": -0.93, "RPBE": 0.35, "range": "1.28 eV, 174% of their mean size (0.14 eV without RPBE)", "signs": "differ, but only by RPBE's"}, "reaction_energy_eV": {"rev-vdW-DF2": -1.64, "r²SCAN+rVV10": -1.56, "optB88-vdW": -1.6, "RPBE": -1.4, "range": "0.24 eV, 15% of their mean size (0.08 eV without RPBE)", "signs": "agree"}, "rates": {"about": "By transition-state theory, at kT/h over the highest in free energy of the top and the two sides, with no tunnelling, diffusion or count of equivalent paths. Where two fragments meet, a constant is per site, and is to be multiplied by both coverages. The adsorbate's atoms vibrate harmonically on a rigid slab, with imaginary modes and those under 50 cm⁻¹ raised to that, which understates the entropy of what is loosely bound.", "°C": [200, 300, 400], "forward": {"rev-vdW-DF2_zero_point_change_to_the_top_eV": -0.01, "rev-vdW-DF2_prefactor_over_the_top_at_300_°C_per_s": "2.4e+12", "log10_rate_constant_per_s": {"rev-vdW-DF2": [12.3, 12.3, 12.3], "r²SCAN+rVV10": [11.5, 11.7, 11.8], "optB88-vdW": [12.3, 12.3, 12.3], "RPBE": [11.6, 11.8, 11.9], "range": [0.8, 0.6, 0.5], "range_without_RPBE": [0.8, 0.6, 0.5]}}, "backward": {"rev-vdW-DF2_zero_point_change_to_the_top_eV": 0.0, "rev-vdW-DF2_prefactor_over_the_top_at_300_°C_per_s": "2.4e+12", "log10_rate_constant_per_s": {"rev-vdW-DF2": [-5.3, -2.2, 0.0], "r²SCAN+rVV10": [-5.2, -2.1, 0.0], "optB88-vdW": [-4.9, -1.9, 0.2], "RPBE": [-3.4, -0.7, 1.3], "range": [1.9, 1.5, 1.3], "range_without_RPBE": [0.4, 0.3, 0.2]}}, "from_the_gas": {"about": "Of an ideal gas that is trapped at every collision, and then either leaves or takes this step, on 15 sites a nm².", "collisions_per_site_and_s_at_10_Pa": [4100.0, 3700.0, 3400.0], "log10_chance_per_collision": {"rev-vdW-DF2": [0.0, 0.0, 0.0], "r²SCAN+rVV10": [0.0, 0.0, 0.0], "optB88-vdW": [0.0, 0.0, 0.0], "RPBE": [-8.9, -8.1, -7.5], "range": [8.9, 8.1, 7.5], "range_without_RPBE": [0.0, 0.0, 0.0]}}}, "in_rev-vdW-DF2": {"apart": {"SiBr3I*": "Br to 1 Mo; I to 1 Mo", "SiBr3*": "Si to 1 Mo and 1 Si; Br to 1 Mo (×2)", "I*": "I to 1 Mo and 1 Si"}, "along_the_path": {"before": {"eV_against_the_top_on_the_structures_mesh": -0.02, "parting_Si2–I5_Å": 2.55, "bonded": "Br to 1 Mo; I to 1 Mo"}, "top": {"eV_against_the_top_on_the_structures_mesh": 0.0, "parting_Si2–I5_Å": 2.63, "bonded": "Br to 1 Mo; I to 1 Mo"}, "after": {"eV_against_the_top_on_the_structures_mesh": -1.23, "parting_Si2–I5_Å": 2.81, "bonded": "Br to 1 Mo (×2); Si to 1 Si; I to 1 Mo"}}, "at_the_top": {"bonds_to_the_slab_Å": {"Br4–Mo(s)": [2.89], "I5–Mo(s)": [2.85]}, "own_bonds_Å": {"Br1–Si2": 2.26, "Si2–Br3": 2.24, "Si2–Br4": 2.32, "Si2–I5": 2.63}, "bader_charge_e": -0.21, "bader_charges_e": {"Br1": -0.59, "Si2": 1.78, "Br3": -0.61, "Br4": -0.57, "I5": -0.21}, "work_function_eV": {"clean": 4.7, "with_it": 4.63}, "d_band_centre_of_the_bonded_atoms_when_clean_eV": -0.28, "largest_move_of_a_slab_atom_Å": 0.1, "wavenumbers_cm-1": "34i 22 28 35 44 52 60 79 92 106 107 140 336 388 411", "structure_Å": "Br1 0.00 0.00 3.21; Si2 -2.26 0.10 3.26; Br3 -2.84 -0.01 5.42; Br4 -3.11 -1.85 2.36; I5 -3.64 2.12 2.29; Mo(s) -2.85 -1.46 -0.50; Mo(s) -3.69 1.58 -0.51"}}, "notes": ["SiBr3I* is taken as it lands from the gas, with no full bond from its Si to the slab. A form with one may be much lower, and may be the one in which it lands on another face.", "In RPBE the reactant lies above the free molecule at this structure, so that method's rates here mean little."], "run_times": ["a search for a fragment's poses with the learned potential PET-MAD (77 atoms): 533 s on 16 vCPUs (AMD EPYC).", "a search for a step's saddles with the learned potential PET-MAD, 2 runs (77 atoms): 948 to 1,075 s each on 16 vCPUs (Intel Xeon).", "rev-vdW-DF2 search for a saddle and its ends in our DFT code, with the learned potential PET-MAD choosing the steps, 3 runs (77 atoms): 443 to 1,160 s each on 16 vCPUs (AMD EPYC, Intel Xeon).", "rev-vdW-DF2 relaxation of a slab in our DFT code (72 atoms): 31 s on 16 vCPUs (AMD EPYC).", "rev-vdW-DF2 single point on a slab in our DFT code, with a search for lower electronic states, 3 runs (72 to 77 atoms): 15 to 268 s each on 16 vCPUs (AMD EPYC).", "r²SCAN+rVV10 single point on a slab in our DFT code, with a search for lower electronic states, 2 runs (72 to 77 atoms): 108 to 159 s each on 16 vCPUs (AMD EPYC).", "optB88-vdW single point on a slab in our DFT code, with a search for lower electronic states, 2 runs (72 to 77 atoms): 43 to 72 s each on 16 vCPUs (AMD EPYC).", "RPBE single point on a slab in our DFT code, with a search for lower electronic states, 2 runs (72 to 77 atoms): 35 to 47 s each on 16 vCPUs (AMD EPYC).", "searches for saddles and their ends with a learned potential, and not DFT (77 atoms): 25 s on one shared H100.", "rev-vdW-DF2 force constants of an adsorbate by finite differences in our DFT code (77 atoms): 1,269 s on 16 vCPUs (Intel Xeon)."]}